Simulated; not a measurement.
{"formula": "RbAuSe2S", "space_group": "C2/c", "property": "electric field gradients and quadrupole couplings", "method": {"name": "r²SCAN+rVV10", "program": "dft", "known_error": "These runs use's own PAW data, which differ from the ground state's."}, "notes": ["The gradients are for atoms at rest. Vzz is the tensor's principal value of largest size. A coupling is the size of eQVzz/h, for the isotope's tabulated quadrupole moment Q (Stone, IAEA, INDC(NDS)-0833, 2021).", "Spin–orbit coupling is left out, which can move the gradients at and beside Au. In our tests it moved some heavy elements' by next to nothing, and Bi's in Bi₂Se₃ by over half.", "The remaining notes are on the crystal's structure and ground state.", "The gap in r²SCAN+rVV10 is typically 20 to 30% too narrow, by our tests."], "values": {"sites": {"Rb": {"Vzz_1e21_V_per_m2": 2.7, "asymmetry": 0.58, "isotope": "87Rb", "quadrupole_coupling_size_MHz": 8.72, "highest_NQR_line_MHz": 4.59}, "Au": {"Vzz_1e21_V_per_m2": -49.0, "asymmetry": 0.04, "Vzz_axis": "towards a neighbouring Se", "isotope": "197Au", "quadrupole_coupling_size_MHz": 648, "highest_NQR_line_MHz": 324}, "Se": {"Vzz_1e21_V_per_m2": 52.6, "asymmetry": 0.68}, "S": {"Vzz_1e21_V_per_m2": -25.7, "asymmetry": 0.47, "isotope": "33S", "quadrupole_coupling_size_MHz": 43.2, "highest_NQR_line_MHz": 22.4}}}, "structure": {"cell": {"a": 6.408, "b": 12.514, "c": 7.55, "beta": 107.02}, "sites": [["Rb", "4e", 0, 0.1627, 0.25], ["Au", "4e", 0, 0.4345, 0.25], ["Se", "8f", 0.246, 0.4194, 0.0621], ["S", "4e", 0, 0.8104, 0.25]], "relaxed_in": "r²SCAN+rVV10", "starting_structure": "a calculated one, made by putting other elements into a structure from the Materials Project or the Crystallography Open Database and relaxing it with the learned potential PET-OMat"}, "ground_state": {"method": "r²SCAN+rVV10", "program": "dft", "energy_above_hull_meV_per_atom": 62, "magnetic_order": "none"}, "notes_on_the_results": {"notes": ["By Löwdin's projections in the DFT code, Au's d orbitals hold 9.67 electrons, and dxy + dx²−y² − (dxz + dyz)/2 − dz² is +0.22, with z along the axis of Vzz. These counts move charge from anions to cations, so they compare only between sites with like neighbours, and to about 0.03 electron. A positive imbalance makes Vzz more positive, but uneven p orbitals, which aren't counted, often outweigh it.", "The gradient at Au is less sure than the known error says. Those of linear gold(I) were 11 to 38% too small, and those of square-planar gold(III) up to 1.9 mm/s off, most of all where the measured one is near zero."]}, "run_times": {"this_property": ["r²SCAN+rVV10 single point with electric field gradients (10 atoms, 180 k-points): 15 s on 4 vCPUs (Intel Xeon).", "r²SCAN+rVV10 single point (10 atoms, 180 k-points): 8 s on 16 vCPUs (AMD EPYC).", "Together these used 3.1 vCPU-minutes."]}}